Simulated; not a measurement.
{"title": "Solution and diffusion of F in amorphous TiN", "host": "amorphous TiN", "guest": "F", "method": "Plane-wave PAW DFT in VASP 6.6.1, as means over periodic cells of 100 to 120 atoms that learned potentials quenched. The learned potential PET-MAD-S 1.6 mapped the guest's sites and hops. r²SCAN chose among them, and relaxed the lowest site and the highest saddle. PBEsol and RPBE are single points on those structures, scaled to their own volumes of the host, and may themselves prefer others. The searches, relaxations and vibrations used 400 eV, the k-point (¼, ¼, ¼), Gaussian smearing of 0.15 eV and, for most elements, cheaper PAW files. The final single points used 500 eV, a shifted 2×2×2 mesh and smearing of 0.1 eV, extrapolated to none, with the files N_GW_new, F_GW_new, Ti_sv. Atoms were moved without spin. r²SCAN's final run was repeated from starting moments for the glass alone, and for another structure if that or a rough test of its own gained over 0.01 eV. The lower counts, and the other methods have no spin. r²SCAN favours moments, so a few μB in a cell needn't mean that the real glass is magnetic. The potential's own forces on the glass alone were subtracted from it, and we added weak springs against the glass's rearrangements, which it puts too low. Sites and tops were ranked by DFT's single points, less the potential's estimate of their further relaxation, and it also chose the steps of DFT's relaxations. The highest saddle was converged on DFT's forces, has a negative curvature along its mode, and was relaxed to both sides. The energies of the other sites and tops are r²SCAN's single points at structures that the potential relaxed, and so are too high, and can lie over the converged saddle. The chain's neighbours and jumps are all the potential's, and its sample of places is spread evenly over the potential's ranking.", "lab_check": "This sort of case hasn't been checked against measurements. For H in metallic glasses, the same calculation mostly gave barriers that were too high, by 30 to 80%, and too low a D.", "known_errors": "Six cells with H, O or F were repeated in r²SCAN in four ways: on a 3×3×3 mesh, at 600 eV with more exact PAW files, relaxed on the final settings, and in a second program (our DFT code). The activation energy of diffusion moved by at most 0.08 eV or 6%, and the solution energy by at most 0.03 eV or 14% for H, and 0.11 eV or 3% for O and F. The search can err by more. A harder map, from another seed, changed neither energy in three cells with H. In six with O or F it left the solution energy alone, and changed the activation energy by −7 to +3%, or once by −13% through a fall of the glass's own. In three with Cl it moved the solution energy by −0.9 to +0.2 eV (up to 70%), and the activation energy by −8 to +39%. Relaxing four more sites in DFT gave a lower total energy in 2 of 12 cells with O or F, by 8 and 24% of the activation energy, perhaps through falls of the glass's own. No other guest had these tests. They came before a further search, with the guest in each host atom's place, which a cell names if it had it. Between the cells of one glass, the activation energy of diffusion has a standard deviation of about 15%. The solution energy's is 0.06 eV for H in alloys and 0.2 eV in nitrides and carbides (of a typical 0.4 eV), 0.2 to 0.3 eV for N, O and F (about 10%), 0.3 to 0.4 eV for B, C and Cl (35 to 50%), and 0.2, 0.45 and 0.7 eV for He, S and Ar (about 20%). Br's is 0.7 eV, as large as its typical value. A smaller difference between two hosts may be chance.", "the_host": {"cells": "2 periodic cells with no surface, chosen from four or five for a low energy and no strong Bragg peak, though so small a cell can be partly ordered or demixed. Learned potentials quenched them from the melt (PET-MAD-S 1.6 at about 700 and 2000 K/ps), with springs to keep hot anions from pairing. The learned PET-MAD-S 1.6 annealed each briefly and kept whichever of 340 or more local disturbances, swaps of unlike atoms among them, lowered it, and r²SCAN relaxed it to about zero stress, in our DFT code, which also gave its density and modulus. Such a glass can still settle further, and a deposited film can be more porous, less pure or crystalline.", "atoms_in_a_cell": {"N": 60, "Ti": 60}, "density_g_cm3": 4.77, "rough_bulk_modulus_GPa": 200.0}, "definitions": "The guest is one added, neutral atom in a cell of fixed size. No atom is taken out, so a slow reaction with the film could end lower. Its solution energy is that of the lowest site found, over the glass and one atom's share of F₂ gas, in the same method. The activation energy of permeation is that of the highest saddle on the lowest chain of hops found that repeats without end, in whichever direction is easiest, from the same zero, and can be negative. That of diffusion is the difference of the two. Both are for a dilute guest that has found the lowest site, with no pores, surfaces or other guests, and none of the three includes vibrations. A chain restores the glass once in each period, so any easier way that leaves it changed, as by trading places with its atoms, is missed. Sites at which the potential shows that the glass has had a fall of its own aren't used. Where DFT still finds that the glass's moves at the site or the saddle lower it without the guest, that energy counts from the lower glass. The guest's own damage can hide such a fall, and none is taken out of the total energies of the chain and the other places. Vibrations are the guest's own, harmonic, with the host held, and at the saddle the two highest count. All three can be real there, since the unstable mode also moves the host. A zero-point term is to be added to its energy. D can be off by several orders of magnitude, and by most when cold. It's the chain's mean squared jump times the quantum harmonic rate from the lowest site over the highest saddle, with no tunnelling, no other sites filled and no other saddles. Its mean over the cells is geometric. A partial volume comes from the rise in pressure and the host's rough bulk modulus, and so does the estimated change at a relaxed volume, which isn't included in any value. Neighbours are at most 15% farther than the nearest atom, or 28% once each distance is divided by the sum of the two covalent radii. atoms_near gives the x, y and z from the guest, in Å, of the atoms within 3.4 Å. Charges are Bader's.", "means_over_the_cells": {"solution_energy_eV": {"r²SCAN": -5.08, "PBEsol": -4.64, "RPBE": -4.31}, "activation_energy_of_permeation_eV": {"r²SCAN": -1.68, "PBEsol": -1.29, "RPBE": -1.02}, "activation_energy_of_diffusion_eV": {"r²SCAN": 3.4, "PBEsol": 3.34, "RPBE": 3.29}, "zero-point_terms_eV": {"r²SCAN": {"solution_energy": 0.02, "activation_energy_of_permeation": 0.03, "activation_energy_of_diffusion": 0.01}}, "log10_of_D_in_m²_per_s": {"25 °C": {"r²SCAN": -64.5, "PBEsol": -63.6, "RPBE": -62.7, "spread": 1.8}, "100 °C": {"r²SCAN": -52.9, "PBEsol": -52.2, "RPBE": -51.5, "spread": 1.4}, "400 °C": {"r²SCAN": -32.4, "PBEsol": -32.1, "RPBE": -31.6, "spread": 0.8}}, "log10_of_the_ideal_gas's_pressure_in_bar_that_half_fills_the_lowest_site": {"25 °C": {"r²SCAN": -162.9, "PBEsol": -148.0, "RPBE": -137.0, "spread": 25.9}, "100 °C": {"r²SCAN": -128.5, "PBEsol": -116.6, "RPBE": -107.8, "spread": 20.7}, "400 °C": {"r²SCAN": -67.7, "PBEsol": -61.1, "RPBE": -56.2, "spread": 11.5}}}, "methods_agree_on_the_sign_of": {"solution_energy": true, "activation_energy_of_permeation": true}, "methods'_spread_as_a_%_of_the_activation_energy_of_diffusion": 3, "by_cell": {"cell 1": {"search": "On the potential, 220 starts, 100 shakes of the lower sites and 269 rough paths gave sites at 70 places over 1 Å apart, and 50 saddles. No saddles were found to join 4 of the paths that were refined, which count by their highest points. Of its 109 minima, 5 weren't used, as the glass there had made a move that, on the potential, also lowers it without the guest. In its further search for the lowest site, 1650 starts had the guest in a host atom's place, and that atom in a hole beside it.", "solution_energy_eV": {"r²SCAN": -5.23, "PBEsol": -4.76, "RPBE": -4.42}, "activation_energy_of_permeation_eV": {"r²SCAN": -1.94, "PBEsol": -1.53, "RPBE": -1.31}, "activation_energy_of_diffusion_eV": {"r²SCAN": 3.29, "PBEsol": 3.23, "RPBE": 3.11}, "r²SCAN": {"lowest_site": {"neighbours_Å": "Ti 2.06, Ti 2.13, Ti 2.13", "charge_e": -0.83, "cell's_moment_μB": {"with_the_guest": 0.0, "glass_alone": 0.0}, "wavenumbers_per_cm": "224, 319, 397", "partial_volume_Å³": 2.5, "estimated_change_at_a_relaxed_volume_eV": -0.03, "host's_largest_move_Å": "Ti 4.02", "without_the_guest": "the glass relaxes to another state, at -0.10 eV on the searches' settings", "atoms_near": "Ti 0.83 0.06 1.89; Ti 0.65 1.92 -0.64; Ti 0.56 -1.21 -1.66; N 0.38 -1.94 1.85; N 1.51 1.87 1.26; N 1.27 0.73 -2.32; N -1.28 -0.82 -2.42; N -1.28 2.56 0.20; N -2.94 -0.31 0.11; Ti -2.01 -2.13 -0.55; N 2.47 -1.51 -0.84; Ti -2.54 0.59 -1.67; N -0.11 -3.10 -0.66; N -0.53 0.56 3.16; Ti 1.69 -2.74 0.59; Ti -0.29 2.68 1.94"}, "highest_saddle": {"neighbours_Å": "Ti 2.03, Ti 2.03, Ti 2.09, N 2.23", "charge_e": -0.79, "cell's_moment_μB": {"with_the_guest": 0.0, "glass_alone": 0.0}, "wavenumbers_per_cm": "137, 434, 523", "partial_volume_Å³": 11.3, "estimated_change_at_a_relaxed_volume_eV": -0.09, "host's_largest_move_Å": "N 0.76", "without_the_guest": "the glass relaxes back", "atoms_near": "Ti -1.26 -1.03 -1.22; Ti 1.52 -0.37 -1.30; Ti -0.94 1.42 1.21; N 2.16 0.34 0.45; N -2.22 0.71 -0.28; N -0.82 -0.18 2.34; N -0.23 0.37 -2.56; N 0.68 -2.28 -1.07; N -1.82 -2.07 0.48; Ti 1.99 -1.76 0.93; Ti -1.53 1.84 -1.69; Ti -2.80 -0.32 1.32; N 0.25 2.86 -1.39; Ti 1.96 2.53 -0.28; Ti 0.97 -0.05 3.23"}, "total_energies_over_the_lowest_site's_on_the_searches'_settings_eV": {"an_even_sample_of_the_places": [["4 Ti", 1.38], ["3 Ti", 1.95], ["3 Ti", 2.36], ["2 N, 6 Ti", 2.47], ["1 N, 4 Ti", 2.9], ["2 Ti", 3.18], ["4 Ti", 3.2], ["1 N, 4 Ti", 3.69], ["5 Ti", 4.33], ["1 N, 4 Ti", 5.31]], "one_period_of_the_chain": [{"from": "1 N, 4 Ti", "site_eV": 3.05, "jump_Å": 2.9, "through": "1 N, 3 Ti", "converged_saddle_eV": 3.45}, {"from": "3 Ti", "site_eV": 2.43, "jump_Å": 0.4, "through": "3 Ti", "top_eV": 2.77}, {"from": "3 Ti", "site_eV": 2.32, "jump_Å": 1.9, "through": "3 Ti", "top_eV": 2.72}, {"from": "4 Ti", "site_eV": 1.38, "jump_Å": 2.1, "through": "3 Ti", "top_eV": 2.21}, {"from": "4 Ti", "site_eV": 1.28, "jump_Å": 0.8, "through": "4 Ti", "top_eV": 2.9}, {"from": "4 Ti", "site_eV": 2.87, "jump_Å": 0.1, "through": "4 Ti", "top_eV": 2.89}, {"from": "4 Ti", "site_eV": 2.91, "jump_Å": 2.1, "through": "2 Ti", "top_eV": 3.52}, {"from": "4 Ti", "site_eV": 2.88, "jump_Å": 1.4, "through": "3 Ti", "top_eV": 3.45}, {"from": "1 N, 4 Ti", "site_eV": 2.9, "jump_Å": 1.5, "through": "1 N, 3 Ti", "top_eV": 3.38}, {"from": "3 Ti", "site_eV": 1.95, "jump_Å": 3.6, "through": "1 N, 3 Ti", "top_eV": 3.31}, {"from": "4 Ti", "site_eV": 2.11, "jump_Å": 3.5, "through": "3 Ti", "top_eV": 3.61}, {"from": "3 Ti", "site_eV": 2.36, "jump_Å": 1.4, "saddle": "none on the potential"}, {"from": "2 Ti", "site_eV": 2.98, "jump_Å": 0.9, "through": "2 N, 4 Ti", "top_eV": 3.03}]}}}, "cell 2": {"search": "On the potential, 220 starts, 100 shakes of the lower sites and 499 rough paths gave sites at 73 places over 1 Å apart, and 34 saddles. No saddles were found to join 8 of the paths that were refined, which count by their highest points. In its further search for the lowest site, 1608 starts had the guest in a host atom's place, and that atom in a hole beside it.", "solution_energy_eV": {"r²SCAN": -4.92, "PBEsol": -4.51, "RPBE": -4.2}, "activation_energy_of_permeation_eV": {"r²SCAN": -1.43, "PBEsol": -1.05, "RPBE": -0.73}, "activation_energy_of_diffusion_eV": {"r²SCAN": 3.5, "PBEsol": 3.45, "RPBE": 3.47}, "r²SCAN": {"lowest_site": {"neighbours_Å": "Ti 2.07, Ti 2.14, Ti 2.57", "charge_e": -0.83, "cell's_moment_μB": {"with_the_guest": 0.0, "glass_alone": 0.0}, "wavenumbers_per_cm": "164, 191, 338", "partial_volume_Å³": 6.4, "estimated_change_at_a_relaxed_volume_eV": -0.03, "host's_largest_move_Å": "N 2.24", "without_the_guest": "the glass relaxes to another state, at +0.38 eV on the searches' settings", "atoms_near": "Ti -0.30 0.97 -1.80; Ti 0.39 -2.07 0.37; Ti -1.51 0.44 2.04; N -1.92 -0.18 -1.99; N 0.43 0.58 2.69; N 2.80 0.38 0.24; N -2.78 -0.08 0.56; N 1.76 -1.55 1.83; Ti 2.10 2.20 -0.08; N 2.01 -2.06 -1.10; Ti 2.28 0.42 2.12; N -0.83 -2.80 -1.20; N -0.93 -2.47 1.79; N 1.35 2.25 -1.93; Ti -2.69 -1.68 -0.81; N 0.52 -0.21 -3.23; Ti -2.92 1.33 -0.95; Ti -0.74 -1.69 -2.85"}, "highest_saddle": {"neighbours_Å": "Ti 1.94, Ti 2.05, N 2.16, Ti 2.25", "charge_e": -0.8, "cell's_moment_μB": {"with_the_guest": 1.06, "glass_alone": 0.0}, "wavenumbers_per_cm": "106, 361, 584", "partial_volume_Å³": 6.4, "estimated_change_at_a_relaxed_volume_eV": -0.03, "host's_largest_move_Å": "N 1.20", "without_the_guest": "the glass relaxes back", "atoms_near": "Ti -0.79 1.73 -0.36; Ti -1.84 -0.90 0.10; N 1.55 -1.49 -0.02; Ti 2.05 0.28 0.87; N 0.91 2.17 0.69; N -1.89 0.28 -1.55; N -1.79 1.21 1.28; Ti 1.69 -0.27 -1.92; Ti 0.73 -1.87 1.84; N -1.39 -1.60 1.90; N 0.89 1.31 -2.64; Ti 0.64 -2.81 -1.09; Ti -1.38 -1.34 -2.62; N -1.50 -2.74 -0.93; N 0.63 -1.77 -2.83"}, "total_energies_over_the_lowest_site's_on_the_searches'_settings_eV": {"an_even_sample_of_the_places": [["3 Ti", 0.72], ["4 Ti", 1.41], ["2 N, 3 Ti", 1.55], ["2 N, 4 Ti", 1.92], ["1 N, 4 Ti", 2.76], ["4 Ti", 2.42], ["1 N, 4 Ti", 2.56], ["1 N, 4 Ti", 2.78], ["2 N, 3 Ti", 3.49], ["2 N, 4 Ti", 4.15]], "one_period_of_the_chain": [{"from": "1 N, 4 Ti", "site_eV": 2.76, "jump_Å": 2.9, "through": "1 N, 4 Ti", "converged_saddle_eV": 3.48}, {"from": "3 Ti", "site_eV": 1.17, "jump_Å": 0.1, "through": "3 Ti", "top_eV": 1.04}, {"from": "3 Ti", "site_eV": 0.88, "jump_Å": 3.6, "through": "4 Ti", "top_eV": 3.23}, {"from": "1 N, 3 Ti", "site_eV": 1.67, "jump_Å": 2.9, "through": "1 N, 3 Ti", "top_eV": 2.52}, {"from": "4 Ti", "site_eV": 1.41, "jump_Å": 0.2, "saddle": "none on the potential"}, {"from": "1 N, 4 Ti", "site_eV": 1.52, "jump_Å": 1.7, "through": "2 Ti", "rough_path's_top_eV": 2.66}, {"from": "2 N, 4 Ti", "site_eV": 1.92, "jump_Å": 2.7, "through": "3 Ti", "rough_path's_top_eV": 3.05}, {"from": "3 Ti", "site_eV": 2.15, "jump_Å": 0.5, "through": "4 Ti", "top_eV": 3.01}, {"from": "4 Ti", "site_eV": 2.9, "jump_Å": 2.2, "through": "4 Ti", "top_eV": 2.99}, {"from": "4 Ti", "site_eV": 2.33, "jump_Å": 0.8, "saddle": "none on the potential"}, {"from": "4 Ti", "site_eV": 2.23, "jump_Å": 0.5, "through": "4 Ti", "top_eV": 2.54}, {"from": "3 Ti", "site_eV": 2.27, "jump_Å": 1.6, "saddle": "none on the potential"}]}}}}, "doubts": ["Some of these results are doubtful; see the notes after them."], "notes_on_the_results": {"doubts": ["In cell 1, some or all of the glass's moves at the lowest site lead, without the guest, to a state 0.12 eV lower in r²SCAN. That energy counts from the lower glass, and the values that rest on it are unsure by as much.", "In cell 1, at the lowest site one of the host's Ti atoms has moved 4.0 Å, to another place. The search can miss lower sites of that sort, and the way to this one wasn't calculated.", "In cell 2, the guest at another site set off a fall of the glass's own, of 0.46 eV in r²SCAN on the searches' settings, so this cell isn't fully settled. Counted from that lower glass, the site was less deep. That glass's own saddles weren't calculated, so the activation energies are unsure by about as much as the fall.", "In cell 2, at the lowest site one of the host's N atoms has moved 2.2 Å, to another place. The search can miss lower sites of that sort, and the way to this one wasn't calculated."]}, "run_times": ["r²SCAN relaxation of the glass alone, in VASP, 2 runs (120 atoms): 618 to 642 s each on 16 vCPUs (AMD EPYC, Intel Xeon).", "a map of the guest's sites and hops on the learned potential PET-MAD-S 1.6, 2 runs (121 atoms): 3,194 to 3,491 s each on 32 vCPUs (AMD EPYC, Intel Xeon).", "r²SCAN single points, relaxations and vibrations at the guest's sites, in VASP, 5 runs (121 atoms): 634 to 4,070 s each on 32 vCPUs (AMD EPYC, Intel Xeon).", "final r²SCAN single point without spin, in VASP, 10 runs (120 to 121 atoms): 982 to 1,620 s each on 32 vCPUs (AMD EPYC, Intel Xeon).", "final r²SCAN single point with spin, in VASP, 3 runs (120 to 121 atoms): 1,602 to 3,485 s each on 32 vCPUs (AMD EPYC, Intel Xeon).", "r²SCAN single points with and without spin, in VASP, 8 runs (120 to 121 atoms): 603 to 936 s each on 16 vCPUs (AMD EPYC, Intel Xeon).", "final PBEsol single point without spin, in VASP, 10 runs (120 to 121 atoms): 331 to 601 s each on 32 vCPUs (AMD EPYC).", "final RPBE single point without spin, in VASP, 10 runs (120 to 121 atoms): 461 to 683 s each on 32 vCPUs (AMD EPYC, Intel Xeon).", "r²SCAN relaxation of the glass with its guest taken out, in VASP, 16 runs (120 atoms): 716 to 2,496 s each on 16 vCPUs (AMD EPYC, Intel Xeon).", "r²SCAN single points, saddles and vibrations along the guest's chains of hops, in VASP, 2 runs (121 atoms): 4,899 to 5,898 s each on 32 vCPUs (AMD EPYC).", "the guest in the host's atoms' places, on the learned potential PET-MAD-S 1.6, 2 runs (121 atoms): 2,121 to 2,322 s each on 32 vCPUs (Intel Xeon).", "r²SCAN single points of the guest's gas or crystal, in VASP (2 atoms): 250 s on 16 vCPUs (Intel Xeon).", "PBEsol single points of the guest's gas or crystal, in VASP (2 atoms): 228 s on 16 vCPUs (AMD EPYC).", "RPBE single points of the guest's gas or crystal, in VASP (2 atoms): 241 s on 16 vCPUs (AMD EPYC)."]}